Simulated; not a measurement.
{"title": "Pb in place of Si, by its depth in H-covered Si(001)-2×1, strained by +3.0% in its plane", "sort": "surface segregation", "process": "epitaxy on Si from the vapour, or its doping, pretreatment or contamination", "equation": "Pb (deep) + Si (shallow) → Pb (shallow) + Si (deep)", "surface": "H-covered Si(001)-2×1, strained by +3.0% in its plane: rows of dimers, eight to a cell. Each dangling bond bears H.", "series": [{"series": "surface segregation, as the dopant changes (crystal: Si; face: (001)-2×1; cover: H; strain: strained by +3.0% in its plane)", "what_changes": "the dopant", "here": "Pb"}, {"series": "surface segregation, as the strain changes (dopant: Pb; crystal: Si; face: (001)-2×1; cover: H)", "what_changes": "the strain", "here": "strained by +3.0% in its plane"}, {"series": "surface segregation, as the cover changes (dopant: Pb; crystal: Si; face: (001)-2×1; strain: strained by +3.0% in its plane)", "what_changes": "the cover", "here": "H"}], "method": {"slab": "The slab has 14 atomic layers, and was built, before its strain, at the bulk's r²SCAN+rVV10 lattice constants. Its lowest two layers are held, as is the underside's ending of H. The top's reconstruction and cover were chosen, and weren't tested against others. The dopant was relaxed from the lattice's sites. No other form, such as an interstitial, was searched for. For this record DFT relaxed all but the 64 held atoms of the slab's 272 (PbSi₂₂₃H₄₈), in a periodic cell of 15.84 by 15.84 Å at 90° (2.51 nm²) that is 32.5 Å high.", "dft": "Plane-wave PAW DFT in our DFT code, with a cutoff of 510 eV (around which the plane waves fade out), the single k-point (0.25, 0.25), Gaussian smearing of 0.02 eV and a dipole correction. Structures were converged on r²SCAN+rVV10's own forces, to 0.03 eV/Å unless a doubt says otherwise, by our optimiser, in which a learned potential only chooses the next point. Each energy is then a single point with a search for lower electronic states, magnetic ones included. The values in HSE06-D3(BJ), rev-vdW-DF2 and RPBE are such single points on r²SCAN+rVV10's structures, and not those methods' own minima or saddles. RPBE has no dispersion term, so can put a state that dispersion binds, as it does a large adsorbed molecule, far too high.", "search": "Each slab was relaxed by DFT from the built lattice, with no search for rebuilt forms, so a lower form may exist."}, "known_errors": ["This sort of step missed our check against measurements. Against 6 measured segregation enthalpies on Si(001) and Ge(001), r²SCAN+rVV10 was off by 0.29 eV on average (53% of their mean size), and too low in 4. On the same structures the error was 0.30 eV (53%) in HSE06-D3(BJ), 0.26 eV (47%) in rev-vdW-DF2, 0.28 eV (51%) in RPBE. Of 9 differences over 0.3 eV between those cases, r²SCAN+rVV10 had the right sign in 8, and was off by 0.39 eV (72%) on average. The references are all one laboratory's, from growth that may not have reached equilibrium, and no compound was checked.", "On our structures, mostly of non-metals, VASP's single points repeated 133 of r²SCAN+rVV10's barriers to 0.008 eV on average (1% of their mean size), and 159 reaction energies to 0.012 eV (1%). A finer k-mesh moved such values by under 0.01 eV on average (under 1%), and by 0.17 eV at most.", "Segregation energies can depend more on the k-mesh than that average, where the dopant gives a carrier. A dopant can also give its carrier to the surface's own states, and its energy then needn't have levelled off by the deep reference's layer.", "Energies are electronic ones, extrapolated to no smearing, with no zero-point, thermal or entropy terms and no spin–orbit coupling. They hold for this slab and coverage, and the slab's size wasn't varied for this case."], "values": [{"quantity": "segregation energy to the top atomic layer", "definition": "The neutral slab's energy with the Pb atom there, less that with it in the ninth atomic layer, so it's negative where the shallower site is favoured. There is one Pb atom to 251 Å² of the face, so neither state is the dilute bulk's. In a covered site the Pb atom starts bonded to that site's H.", "eV": {"r²SCAN+rVV10": 0.01, "HSE06-D3(BJ)": 0.07, "rev-vdW-DF2": -0.05, "RPBE": -0.06}, "agreement": "The slab's 3 methods with dispersion disagree on the sign, and span 0.12 eV."}, {"quantity": "segregation energy to the second atomic layer", "definition": "As for the value before, at this site.", "eV": {"r²SCAN+rVV10": -0.27, "HSE06-D3(BJ)": -0.22, "rev-vdW-DF2": -0.29, "RPBE": -0.27}, "agreement": "The slab's 3 methods with dispersion agree on the sign, and span 0.07 eV, or 26% of r²SCAN+rVV10's value. RPBE, without dispersion, has the same sign as r²SCAN+rVV10."}, {"quantity": "segregation energy to the third atomic layer (between the dimer rows)", "definition": "As for the value before, at this site.", "eV": {"r²SCAN+rVV10": -0.4, "HSE06-D3(BJ)": -0.37, "rev-vdW-DF2": -0.39, "RPBE": -0.39}, "agreement": "The slab's 3 methods with dispersion agree on the sign, and span 0.03 eV, or 8% of r²SCAN+rVV10's value. RPBE, without dispersion, has the same sign as r²SCAN+rVV10."}, {"quantity": "segregation energy to the third atomic layer (under a dimer row)", "definition": "As for the value before, at this site.", "eV": {"r²SCAN+rVV10": 0.15, "HSE06-D3(BJ)": 0.2, "rev-vdW-DF2": 0.14, "RPBE": 0.16}, "agreement": "The slab's 3 methods with dispersion agree on the sign, and span 0.06 eV, or 40% of r²SCAN+rVV10's value. RPBE, without dispersion, has the same sign as r²SCAN+rVV10."}, {"quantity": "segregation energy to the fourth atomic layer (between the dimer rows)", "definition": "As for the value before, at this site.", "eV": {"r²SCAN+rVV10": -0.27, "HSE06-D3(BJ)": -0.25, "rev-vdW-DF2": -0.26, "RPBE": -0.26}, "agreement": "The slab's 3 methods with dispersion agree on the sign, and span 0.02 eV, or 7% of r²SCAN+rVV10's value. RPBE, without dispersion, has the same sign as r²SCAN+rVV10."}, {"quantity": "segregation energy to the fourth atomic layer (under a dimer row)", "definition": "As for the value before, at this site.", "eV": {"r²SCAN+rVV10": 0.21, "HSE06-D3(BJ)": 0.22, "rev-vdW-DF2": 0.2, "RPBE": 0.21}, "agreement": "The slab's 3 methods with dispersion agree on the sign, and span 0.02 eV, or 10% of r²SCAN+rVV10's value. RPBE, without dispersion, has the same sign as r²SCAN+rVV10."}, {"quantity": "segregation energy to the sixth atomic layer", "definition": "As for the value before, at this site.", "eV": {"r²SCAN+rVV10": -0.02, "HSE06-D3(BJ)": -0.02, "rev-vdW-DF2": -0.02, "RPBE": -0.01}, "agreement": "The slab's 3 methods with dispersion agree on the sign, and span 0.00 eV."}], "states": {"about": "All of these are r²SCAN+rVV10's, unless a key names another method. An atom's number is its place in the cell, and a bonded neighbour is any atom within about 1.3 times the sum of the covalent radii, which at a saddle can be a mere contact. Bader's charges are left out where their basins were doubtful, and on a slab with covalent bonds between like atoms, where their signs can mislead. Löwdin's are on another scale, and are too positive by the electrons that their orbitals miss, as their mean shows. A slab's gap and edges are those of the whole thin slab at its k-points, surface states and underside included, so they aren't the material's own. Those points omit Γ, so they can overstate even the slab's gap, and serve only to compare states. The dipole is the whole cell's, and is positive where its positive end is on top.", "each": [{"state": "Pb in the top atomic layer", "formula": "PbSi₂₂₃H₄₈", "forms_relaxed_by_dft": 1, "bonded_neighbours_Å": {"Pb11": "H271 1.78, Si23 2.65, Si27 2.65, Si12 2.70"}, "loewdin_charges_e": {"Pb11": 0.19, "mean of all atoms": 0.04}, "gap_eV": {"r²SCAN+rVV10": 1.06, "HSE06-D3(BJ)": 1.48}, "band_edges_from_the_vacuum_eV": {"r²SCAN+rVV10": {"highest_filled": -4.99, "lowest_empty": -3.93}, "HSE06-D3(BJ)": {"highest_filled": -5.2, "lowest_empty": -3.72}}, "dipole_e_Å": 0.13, "positions_Å": "Pb11 8.65 7.92 24.36; Si12 11.34 7.92 24.14; Si23 8.01 5.81 22.89; Si27 8.01 10.02 22.89; H271 8.05 7.92 26.04"}, {"state": "Pb in the second atomic layer", "formula": "PbSi₂₂₃H₄₈", "forms_relaxed_by_dft": 1, "bonded_neighbours_Å": {"Pb23": "Si7 2.64, Si11 2.64, Si38 2.65, Si39 2.67"}, "loewdin_charges_e": {"Pb23": 0.08, "mean of all atoms": 0.04}, "gap_eV": {"r²SCAN+rVV10": 1.06, "HSE06-D3(BJ)": 1.48}, "band_edges_from_the_vacuum_eV": {"r²SCAN+rVV10": {"highest_filled": -4.97, "lowest_empty": -3.91}, "HSE06-D3(BJ)": {"highest_filled": -5.18, "lowest_empty": -3.7}}, "dipole_e_Å": 0.16, "positions_Å": "Si7 8.81 3.72 24.28; Si11 8.81 8.16 24.28; Pb23 7.93 5.94 23.15; Si38 5.75 5.94 21.65; Si39 9.96 5.94 21.41"}, {"state": "Pb in the third atomic layer (between the dimer rows)", "formula": "PbSi₂₂₃H₄₈", "forms_relaxed_by_dft": 1, "bonded_neighbours_Å": {"Pb38": "Si22 2.64, Si23 2.64, Si58 2.65, Si54 2.65"}, "loewdin_charges_e": {"Pb38": 0.1, "mean of all atoms": 0.04}, "gap_eV": {"r²SCAN+rVV10": 1.05, "HSE06-D3(BJ)": 1.48}, "band_edges_from_the_vacuum_eV": {"r²SCAN+rVV10": {"highest_filled": -4.96, "lowest_empty": -3.91}, "HSE06-D3(BJ)": {"highest_filled": -5.18, "lowest_empty": -3.7}}, "dipole_e_Å": 0.16, "positions_Å": "Si22 3.62 5.94 23.09; Si23 8.26 5.94 23.09; Pb38 5.94 5.94 21.83; Si54 5.94 3.81 20.26; Si58 5.94 8.07 20.26"}, {"state": "Pb in the third atomic layer (under a dimer row)", "formula": "PbSi₂₂₃H₄₈", "forms_relaxed_by_dft": 1, "bonded_neighbours_Å": {"Pb39": "Si59 2.58, Si55 2.58, Si23 2.64, Si24 2.64"}, "loewdin_charges_e": {"Pb39": 0.09, "mean of all atoms": 0.04}, "gap_eV": {"r²SCAN+rVV10": 1.06, "HSE06-D3(BJ)": 1.48}, "band_edges_from_the_vacuum_eV": {"r²SCAN+rVV10": {"highest_filled": -5.0, "lowest_empty": -3.94}, "HSE06-D3(BJ)": {"highest_filled": -5.21, "lowest_empty": -3.73}}, "dipole_e_Å": 0.12, "positions_Å": "Si23 7.89 5.94 23.13; Si24 11.90 5.94 23.13; Pb39 9.90 5.94 21.42; Si55 9.90 3.77 20.01; Si59 9.90 8.10 20.01"}, {"state": "Pb in the fourth atomic layer (between the dimer rows)", "formula": "PbSi₂₂₃H₄₈", "forms_relaxed_by_dft": 1, "bonded_neighbours_Å": {"Pb58": "Si74 2.63, Si75 2.63, Si42 2.63, Si38 2.63"}, "loewdin_charges_e": {"Pb58": 0.09, "mean of all atoms": 0.04}, "gap_eV": {"r²SCAN+rVV10": 1.07, "HSE06-D3(BJ)": 1.49}, "band_edges_from_the_vacuum_eV": {"r²SCAN+rVV10": {"highest_filled": -4.97, "lowest_empty": -3.9}, "HSE06-D3(BJ)": {"highest_filled": -5.19, "lowest_empty": -3.7}}, "dipole_e_Å": 0.15, "positions_Å": "Si38 5.94 5.75 21.89; Si42 5.94 10.08 21.89; Pb58 5.94 7.92 20.39; Si74 3.85 7.92 18.79; Si75 8.03 7.92 18.79"}, {"state": "Pb in the fourth atomic layer (under a dimer row)", "formula": "PbSi₂₂₃H₄₈", "forms_relaxed_by_dft": 1, "bonded_neighbours_Å": {"Pb59": "Si39 2.58, Si43 2.58, Si75 2.58, Si76 2.58"}, "loewdin_charges_e": {"Pb59": 0.06, "mean of all atoms": 0.04}, "gap_eV": {"r²SCAN+rVV10": 1.06, "HSE06-D3(BJ)": 1.49}, "band_edges_from_the_vacuum_eV": {"r²SCAN+rVV10": {"highest_filled": -4.98, "lowest_empty": -3.91}, "HSE06-D3(BJ)": {"highest_filled": -5.19, "lowest_empty": -3.7}}, "dipole_e_Å": 0.14, "positions_Å": "Si39 9.90 5.76 21.54; Si43 9.90 10.08 21.54; Pb59 9.90 7.92 20.12; Si75 7.67 7.92 18.80; Si76 12.12 7.92 18.80"}, {"state": "Pb in the sixth atomic layer", "formula": "PbSi₂₂₃H₄₈", "forms_relaxed_by_dft": 1, "bonded_neighbours_Å": {"Pb87": "Si102 2.59, Si75 2.60, Si71 2.60, Si103 2.61"}, "loewdin_charges_e": {"Pb87": 0.08, "mean of all atoms": 0.04}, "gap_eV": {"r²SCAN+rVV10": 1.06, "HSE06-D3(BJ)": 1.48}, "band_edges_from_the_vacuum_eV": {"r²SCAN+rVV10": {"highest_filled": -4.97, "lowest_empty": -3.9}, "HSE06-D3(BJ)": {"highest_filled": -5.18, "lowest_empty": -3.7}}, "dipole_e_Å": 0.14, "positions_Å": "Si71 7.86 3.78 19.04; Si75 7.86 8.10 19.04; Pb87 7.88 5.94 17.59; Si102 5.76 5.94 16.10; Si103 10.07 5.94 16.17"}, {"state": "Pb in the ninth atomic layer", "formula": "PbSi₂₂₃H₄₈", "forms_relaxed_by_dft": 1, "bonded_neighbours_Å": {"Pb139": "Si122 2.60, Si151 2.60, Si155 2.60, Si123 2.61"}, "loewdin_charges_e": {"Pb139": 0.08, "mean of all atoms": 0.04}, "gap_eV": {"r²SCAN+rVV10": 1.05, "HSE06-D3(BJ)": 1.47}, "band_edges_from_the_vacuum_eV": {"r²SCAN+rVV10": {"highest_filled": -4.96, "lowest_empty": -3.91}, "HSE06-D3(BJ)": {"highest_filled": -5.18, "lowest_empty": -3.7}}, "dipole_e_Å": 0.14, "positions_Å": "Si122 5.76 7.92 15.03; Si123 10.08 7.92 15.09; Pb139 7.93 7.92 13.62; Si151 7.93 5.76 12.15; Si155 7.92 10.07 12.16"}]}, "run_times": ["r²SCAN+rVV10 relaxation in our DFT code, with the learned potential PET-MAD choosing the steps, 8 runs (272 atoms): 131 to 331 s each on 16 vCPUs (AMD EPYC, Intel Xeon).", "r²SCAN+rVV10 single point in our DFT code, with a search for lower electronic states, 8 runs (272 atoms): 228 to 781 s each on 16 vCPUs (AMD EPYC, AMD EPYC 9755, Intel Xeon, Intel Xeon Platinum 8259CL).", "rev-vdW-DF2 single point in our DFT code, with a search for lower electronic states, 8 runs (272 atoms): 168 to 207 s each on 16 vCPUs (AMD EPYC).", "RPBE single point in our DFT code, with a search for lower electronic states, 8 runs (272 atoms): 125 to 401 s each on 16 vCPUs (AMD EPYC, Intel Xeon).", "a run of our DFT code that needed more memory, 8 runs (272 atoms): 337 to 992 s each on 16 vCPUs (AMD EPYC, Intel Xeon, Intel Xeon 6975P-C, Intel Xeon Platinum 8488C).", "HSE06-D3(BJ) single point in our DFT code, with a search for lower electronic states, 8 runs (272 atoms): 661 to 1,257 s each on 32 vCPUs (AMD EPYC, Intel Xeon)."]}